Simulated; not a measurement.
{"formula": "ErCu4Al8", "space_group": "I4/mmm", "property": "surface energy and work function", "of": {"face": "(1 1 0)", "terminations": ["half a plane of Al, with 2 Al at 0.80 Å and 2 Cu at 1.74 Å beneath it as cut", "half a plane of Al, with ErCu2 at 1.35 Å beneath it as cut"]}, "method": {"name": "r²SCAN on a slab", "program": "our DFT code", "known_error": "In our r²SCAN tests, work functions were 0.2 eV too low on average and up to 0.7 (37 faces of 16 crystals), and five elements' mean surface energies within 21% of measurement; compounds' are untested."}, "notes": ["The surface stress is rough: in our test on one face of a metal, it went from 0.8 to 1.9 N/m with the mesh and the thickness.", "The cut leaves half of one plane on each side, and a face that ends in a whole plane can have very different values.", "The cut breaks 25.5 Cu–Al (2.54 to 2.66 Å), 16.0 Al–Al (2.70 to 2.79 Å), 12.8 Er–Al (3.04 to 3.18 Å) and 6.4 Er–Cu (3.34 Å) bonds per nm², for the two new faces together.", "The slab's two sides differ, so its energy and stress are their means, and any pair of numbers is in the order of the terminations.", "The slab is bare and stoichiometric. A learned potential (PET-OMat) chose its cut and starting positions, from which r²SCAN relaxed it, with its middle held. A reconstruction may have been missed, and no other thickness was tried.", "The remaining notes are on the crystal's structure and ground state.", "Er is calculated as trivalent, with its 4f electrons held in the core, so their moment and levels are left out. Its PAW file is pslibrary's, regenerated with an added f projector that was set by agreement with VASP."], "values": {"mean_surface_energy_J_per_m2": 1.43, "work_function_eV": [4.36, 4.0], "mean_tensile_surface_stress_averaged_over_directions_N_per_m": 1.9, "outer_atoms_move_out_from_slab_middle_A": [{"Al": 0.01}, {"Al": -0.08}]}, "structure": {"cell": {"a": 8.725, "c": 5.078}, "sites": [["Er", "2a", 0, 0, 0], ["Cu", "8f", 0.25, 0.25, 0.25], ["Al", "8i", 0.348, 0, 0], ["Al", "8j", 0.2815, 0.5, 0]], "relaxed_in": "r²SCAN", "starting_structure": "a calculated one from the Materials Project", "slab": {"atoms": 52, "thickness_A": 12.3, "surface_cell": {"a": 5.08, "b": 12.34, "gamma": 90.0}}}, "ground_state": {"method": "r²SCAN", "program": "our DFT code", "energy_above_hull_meV_per_atom": 0, "magnetic_order_without_4f_moments": "none"}, "notes_on_the_results": {"notes": ["Another cut of this face gives 1.5 J/m², as the mean of its two sides.", "Another cut of this face gives 1.51 J/m²."]}, "run_times": {"this_property": ["The learned potential PET-OMat, first guess at the structure, which DFT may not use (13 atoms): 12 s on 4 vCPUs (AMD EPYC).", "The learned potential PET-OMat, screening and relaxations of candidate slabs, 3 runs (at most 112 atoms): from 38 s (1 face) to 2.7 min (12 faces) on 16 vCPUs, summing to 4.6 min.", "Our DFT code, r²SCAN relaxation in a fixed cell, 7 runs (cell with vacuum): from 36 s (26 atoms, 64 k-points, 4 steps) to 3.0 min (78 atoms, 18 k-points, 5 steps) on 16 vCPUs (AMD EPYC), summing to 11 min.", "Our DFT code, r²SCAN single point, 14 runs: from 11 s (13 atoms, 11×11×11 k-mesh) to 5.6 min (78 atoms, 45 k-points, cell with vacuum) on 16 vCPUs (AMD EPYC), summing to 20 min.", "Together these used 9.5 vCPU-hours.", "These runs were for 7 cuts of its faces together."]}}